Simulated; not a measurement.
{"formula": "Li3MnFeO6", "space_group": "C2", "property": "electric field gradients and quadrupole couplings", "method": {"name": "r²SCAN+U (U = 1.7 eV on Mn and 2.5 eV on Fe)", "program": "dft", "known_error": "In our tests on 74 crystals, none a known magnet or with a U, 83 quadrupole couplings lay typically 10% from the measured ones, but small ones can be far off, and in four salts with nearly degenerate d orbitals Fe's Mössbauer splittings were mostly 1.6 to 3 times too large."}, "notes": ["The gradients are for atoms at rest. Vzz is the tensor's principal value of largest size. A coupling is the size of eQVzz/h, for the isotope's tabulated quadrupole moment Q (Stone, IAEA, INDC(NDS)-0833, 2021). A site's number counts its element's sites in the structure's order.", "The gradients are those of the magnetic state, whose order, uneven filling of the orbitals or slight distortion can give a site a gradient or an asymmetry that the structure's symmetry forbids. Where it makes a site's atoms differ, the largest is given. An NQR line leaves out the hyperfine field of that order, which would split it.", "The remaining notes are on the crystal's structure and ground state.", "In our tests on oxides, the gap in r²SCAN with a U missed measured ones by 0.5 eV on average, and was about as often too wide as too narrow.", "r²SCAN+U can choose the wrong magnetic order, or give one to a crystal that really has none."], "caution": "Some of these results are doubtful; see the notes after them.", "values": {"sites": {"Li1": {"Vzz_1e21_V_per_m2": 0.021, "asymmetry": 0.43, "isotope": "7Li", "quadrupole_coupling_size_MHz": 0.021, "highest_NQR_line_MHz": 0.011}, "Li2": {"Vzz_1e21_V_per_m2": 0.056, "asymmetry": 0.98, "isotope": "7Li", "quadrupole_coupling_size_MHz": 0.054, "highest_NQR_line_MHz": 0.031}, "Li3": {"Vzz_1e21_V_per_m2": -0.071, "asymmetry": 0.23, "isotope": "7Li", "quadrupole_coupling_size_MHz": 0.069, "highest_NQR_line_MHz": 0.035}, "Mn": {"Vzz_1e21_V_per_m2": 1.58, "asymmetry": 0.49, "Vzz_axis": "at 75° to its shortest bond (to O)", "isotope": "55Mn", "quadrupole_coupling_size_MHz": 12.6, "highest_NQR_line_MHz": 3.63}, "Fe": {"Vzz_1e21_V_per_m2": 1.37, "asymmetry": 0.28}, "O1": {"Vzz_1e21_V_per_m2": -7.81, "asymmetry": 0.75, "isotope": "17O", "quadrupole_coupling_size_MHz": 4.84, "highest_NQR_line_MHz": 1.33}, "O2": {"Vzz_1e21_V_per_m2": -8.07, "asymmetry": 0.9, "isotope": "17O", "quadrupole_coupling_size_MHz": 4.99, "highest_NQR_line_MHz": 1.34}, "O3": {"Vzz_1e21_V_per_m2": -8.1, "asymmetry": 0.83, "isotope": "17O", "quadrupole_coupling_size_MHz": 5.01, "highest_NQR_line_MHz": 1.36}}}, "structure": {"cell": {"a": 4.837, "b": 8.581, "c": 5, "beta": 107.56}, "sites": [["Li", "2a", 0, 0, 0], ["Li", "2a", 0, 0.3197, 0], ["Li", "2b", 0, 0.1655, 0.5], ["Mn", "2b", 0, 0.5011, 0.5], ["Fe", "2b", 0, 0.8283, 0.5], ["O", "4c", 0.2169, 0.6677, 0.7126], ["O", "4c", 0.2423, 0.9775, 0.7188], ["O", "4c", 0.2509, 0.8494, 0.2833]], "relaxed_in": "r²SCAN+U (U = 1.7 eV on Mn and 2.5 eV on Fe)", "starting_structure": "a calculated one from the Open Quantum Materials Database"}, "ground_state": {"method": "r²SCAN+U", "program": "dft", "energy_above_hull_meV_per_atom": 68, "magnetic_order": "ferrimagnetic"}, "notes_on_the_results": {"notes": ["By Löwdin's projections, Mn's d orbitals hold 5.00 electrons, and dxy + dx²−y² − (dxz + dyz)/2 − dz² is +0.01, with z along the axis of Vzz. These counts move charge from anions to cations, so they compare only between sites with like neighbours, and to about 0.03 electron. A positive imbalance makes Vzz more positive, but uneven p orbitals, which aren't counted, often outweigh it.", "Where the asymmetry is near 1, Vzz's sign and axis say little."]}, "run_times": {"this_property": ["r²SCAN+U single point with electric field gradients (11 atoms, 8×8×8 k-mesh, spin-polarised): 50 s on 16 vCPUs (Intel Xeon).", "r²SCAN+U single point (11 atoms, 8×8×8 k-mesh, spin-polarised): 61 s on 16 vCPUs (Intel Xeon).", "Together these used 30 vCPU-minutes."]}}